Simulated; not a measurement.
{"formula": "(VO)3(AsO4)2·2H2O", "space_group": "P-1", "property": "band gap", "method": {"name": "HSE06, without phonons or spin–orbit coupling", "program": "dft", "known_error": "In our tests on seven magnetic oxides of Ti or V, HSE06's gap was 0.9 to 2.2 eV wider than the measured one."}, "notes": ["Excitations within a partly filled d shell can absorb light far below this gap.", "Coordinates of k are in the reciprocal axes of the conventional cell.", "The remaining notes are on the crystal's structure and ground state.", "r²SCAN+U can choose the wrong magnetic order, or give one to a crystal that really has none.", "A U can give moments to a compound with one d electron that really has none, as it does the metal SrVO₃, and VO₂, whose ions really pair."], "caution": "The crystal's structure or ground state is in some doubt; see the notes after the results.", "values": {"band_gap_eV": 2.79, "gap_type": "direct", "valence_top_at": "zone-boundary point k = (0.5, 0, 0)", "conduction_bottom_at": "zone-boundary point k = (0.5, 0, 0)", "least_direct_gap_eV": 2.79, "sizes_of_the_largest_moments_within_atomic_spheres_μB": {"V": 0.77, "O": 0.12}}, "structure": {"cell": {"a": 5.124, "b": 7.85, "c": 12.37, "alpha": 72.38, "beta": 80.47, "gamma": 85.9}, "sites": [["V", "2i", 0.017, 0.181, 0.1646], ["V", "2i", 0.2505, 0.7251, 0.2619], ["V", "2i", 0.4796, 0.2906, 0.3202], ["H", "2i", 0.1953, 0.5175, 0.6025], ["H", "2i", 0.2292, 0.7091, 0.5106], ["H", "2i", 0.2571, 0.8026, 0.0017], ["H", "2i", 0.3296, 0.9867, 0.9011], ["As", "2i", 0.1834, 0.3714, 0.886], ["As", "2i", 0.3292, 0.1311, 0.6097], ["O", "2i", 0.1137, 0.2777, 0.6535], ["O", "2i", 0.1198, 0.6739, 0.1334], ["O", "2i", 0.1643, 0.9879, 0.172], ["O", "2i", 0.18, 0.3451, 0.0265], ["O", "2i", 0.2287, 0.6427, 0.5917], ["O", "2i", 0.2491, 0.5903, 0.8147], ["O", "2i", 0.256, 0.9141, 0.6891], ["O", "2i", 0.2563, 0.2532, 0.2485], ["O", "2i", 0.2741, 0.8631, 0.9184], ["O", "2i", 0.3215, 0.1496, 0.4724], ["O", "2i", 0.3337, 0.5162, 0.3305], ["O", "2i", 0.3631, 0.8326, 0.3712], ["O", "2i", 0.4074, 0.2244, 0.8465]], "relaxed_in": "r²SCAN+U (U = 1 eV on V)", "starting_structure": "a calculated one from the Materials Project"}, "ground_state": {"method": "r²SCAN+U", "program": "dft", "energy_above_hull_meV_per_atom": 0, "band_gap_eV": 1.24, "magnetic_order": "ferromagnetic", "kind_of_order_is_decided_in_this_method": false}, "notes_on_the_results": {"notes": ["Both edges belong to the majority spin.", "The conduction bands are as low at the zone-boundary point k = (0.5, 0, 0.5), to within 0.01 eV.", "The remaining notes are on the crystal's structure and ground state.", "The magnetic order is undecided, since the lowest states are too close to rank with confidence.", "The gap depends on the order: in r²SCAN+U and on the same k-points, another state, with opposed spins and no net moment, has a gap that is 0.11 eV wider."]}, "run_times": {"this_property": ["HSE06 single point with band energies (44 atoms, 20 k-points, bands at 6 k-points, spin-polarised): 2.0 min on 16 vCPUs (AMD EPYC)."]}}